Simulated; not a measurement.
{"formula": "K2CaMg5Si8O22(OH)2", "space_group": "C2", "property": "relaxed structure and formation energy", "method": {"name": "r²SCAN", "program": "dft", "known_error": "On oxides and halides in our tests, it missed measured formation enthalpies by 0.07 eV per atom and volumes by 1% on average. Its competing phases and elements may have used any of our builds. Put on one zero, their energies agreed within 0.13 meV per atom in nine of ten, but about one magnetic run in fifty ended in another state."}, "notes": ["The hull is built from a list of measured and predicted phases of these elements, in the same method. Most of those were relaxed by a learned potential and then loosely by DFT, which in a few left the potential's cell as it was.", "A label such as K1 counts that element's sites, in the structure's order.", "The gap in r²SCAN is typically 20 to 30% too narrow, by our tests."], "structure": {"cell": {"a": 10.192, "b": 18.083, "c": 5.279, "beta": 105.39}, "sites": [["K", "2a", 0, 0, 0], ["K", "2b", 0, 0.2115, 0.5], ["Ca", "2a", 0, 0.4364, 0], ["Mg", "2a", 0, 0.6269, 0], ["Mg", "2a", 0, 0.805, 0], ["Mg", "2b", 0, 0.5375, 0.5], ["Mg", "2b", 0, 0.7169, 0.5], ["Mg", "2b", 0, 0.8965, 0.5], ["H", "4c", 0.2012, 0.7154, 0.2654], ["Si", "4c", 0.2159, 0.3866, 0.6887], ["Si", "4c", 0.2219, 0.044, 0.6873], ["Si", "4c", 0.2276, 0.3014, 0.1957], ["Si", "4c", 0.2318, 0.1317, 0.1936], ["O", "4c", 0.1039, 0.7149, 0.2167], ["O", "4c", 0.1059, 0.6295, 0.7192], ["O", "4c", 0.1101, 0.8031, 0.7207], ["O", "4c", 0.113, 0.5428, 0.2255], ["O", "4c", 0.122, 0.8808, 0.2332], ["O", "4c", 0.1347, 0.4612, 0.7033], ["O", "4c", 0.1478, 0.9675, 0.6818], ["O", "4c", 0.1545, 0.3469, 0.3912], ["O", "4c", 0.1591, 0.3316, 0.8979], ["O", "4c", 0.1662, 0.088, 0.4003], ["O", "4c", 0.1719, 0.1022, 0.8932], ["O", "4c", 0.1731, 0.2161, 0.1959]], "relaxed_in": "r²SCAN", "before_relaxation": {"source": "a calculated one from the Materials Project", "space_group": "P1", "cell": {"a": 5.339, "b": 10.308, "c": 10.513, "alpha": 115.15, "beta": 97.36, "gamma": 104.87}, "sites": [["K", "1a", 0, 0, 0], ["K", "1a", 0.2723, 0.795, 0.5725], ["Ca", "1a", 0.5628, 0.5627, 0.1258], ["Mg", "1a", 0.1959, 0.196, 0.391], ["Mg", "1a", 0.3736, 0.3737, 0.7464], ["Mg", "1a", 0.6033, 0.1032, 0.206], ["Mg", "1a", 0.7847, 0.2845, 0.568], ["Mg", "1a", 0.9639, 0.4639, 0.9272], ["H", "1a", 0.2312, 0.4856, 0.5708], ["H", "1a", 0.3395, 0.0862, 0.5707], ["Si", "1a", 0.0856, 0.3981, 0.229], ["Si", "1a", 0.1438, 0.8314, 0.2286], ["Si", "1a", 0.4224, 0.7345, 0.9119], ["Si", "1a", 0.4903, 0.1782, 0.9122], ["Si", "1a", 0.6658, 0.4705, 0.3992], ["Si", "1a", 0.7337, 0.9292, 0.3992], ["Si", "1a", 0.8315, 0.6371, 0.7377], ["Si", "1a", 0.9065, 0.101, 0.7376], ["O", "1a", 0.0056, 0.2412, 0.2389], ["O", "1a", 0.1096, 0.4081, 0.0818], ["O", "1a", 0.1478, 0.7461, 0.8238], ["O", "1a", 0.1741, 0.3888, 0.5717], ["O", "1a", 0.1758, 0.07, 0.7955], ["O", "1a", 0.2335, 0.9983, 0.2389], ["O", "1a", 0.3471, 0.5716, 0.9158], ["O", "1a", 0.3989, 0.1839, 0.5717], ["O", "1a", 0.4067, 0.5079, 0.3387], ["O", "1a", 0.4199, 0.8111, 0.3085], ["O", "1a", 0.4983, 0.1796, 0.0643], ["O", "1a", 0.5658, 0.885, 0.0644], ["O", "1a", 0.5689, 0.3446, 0.9158], ["O", "1a", 0.5864, 0.3072, 0.3962], ["O", "1a", 0.6207, 0.7261, 0.7959], ["O", "1a", 0.6761, 0.0782, 0.8236], ["O", "1a", 0.7599, 0.4783, 0.744], ["O", "1a", 0.7639, 0.9583, 0.5689], ["O", "1a", 0.8062, 0.6105, 0.5689], ["O", "1a", 0.8105, 0.0894, 0.3963], ["O", "1a", 0.8887, 0.498, 0.3083], ["O", "1a", 0.9333, 0.8316, 0.3392], ["O", "1a", 0.9722, 0.674, 0.082], ["O", "1a", 0.9848, 0.266, 0.7439]]}}, "values": {"formation_energy_eV_per_atom": -2.911, "energy_above_hull_meV_per_atom": 0, "cohesive_energy_eV_per_atom": 5.83, "band_gap_eV": 5.27, "gap_is_direct": true, "least_direct_gap_eV": 5.27, "density_g_per_cm3": 3.01, "volume_Å3_per_atom": 11.17, "magnetic_order": "none", "dimensions_of_bonding": 3, "is_polar": true, "nearest_neighbours_Å": {"H–O": 0.96, "Si–O": 1.57, "Mg–O": 2.02, "Ca–O": 2.38, "K–O": 2.6}, "neighbours": {"K1": "8 O at 2.60 to 2.82 Å [2 more O at 3.56 Å]", "K2": "10 O at 2.68 to 3.15 Å [2 more O at 3.63 Å]", "Ca": "8 O at 2.38 to 2.76 Å", "Mg1, Mg2, Mg3 and Mg4": "6 O at 2.03 to 2.15 Å [MgO₆ octahedron, angles 78 to 98°]", "Mg5": "6 O (2 at 2.02, 2 at 2.13 and 2 at 2.18 Å) [MgO₆ octahedron, angles 79 to 105°]", "H": "1 O at 0.96 Å, facing 1 O at 2.67 Å (O–H···O 118°)", "Si1, Si2, Si3 and Si4": "4 O at 1.57 to 1.70 Å [SiO₄ tetrahedron, angles 101 to 124°]", "O1": "1 H at 0.96 Å and 3 Mg (1 at 2.05, 1 at 2.08 and 1 at 2.11 Å)", "O2 and O3": "1 Si at 1.59 to 1.60 Å and 3 Mg at 2.05 to 2.18 Å", "O4": "1 Si at 1.62 Å, 2 Mg at 2.08 Å and 1 Ca at 2.39 Å", "O5": "1 Si at 1.60 Å, 2 Mg at 2.03 and 2.13 Å and 1 K at 2.63 Å", "O6": "1 Si at 1.60 Å, 1 Mg at 2.04 Å and 1 Ca at 2.38 Å", "O7": "1 Si at 1.57 Å, 1 Mg at 2.02 Å and 1 K at 2.60 Å", "O8 and O9": "2 Si at 1.64 to 1.70 Å (133° apart), 1 Ca at 2.64 to 2.76 Å and 1 K at 3.05 to 3.15 Å", "O10": "2 Si at 1.63 and 1.67 Å (138° apart) and 2 K at 2.82 and 2.93 Å", "O11": "2 Si at 1.63 and 1.69 Å (137° apart) and 2 K at 2.71 and 3.06 Å", "O12": "2 Si at 1.64 Å (139° apart) and 1 K at 2.68 Å"}, "shortest_distances_of_other_pairs_Å": {"Si–Si": 3.05, "Mg–Mg": 3.08, "Mg–Si": 3.16, "Ca–Si": 3.21, "Ca–Mg": 3.21, "K–Si": 3.23, "K–Mg": 3.24}, "lowest_mixture_of_other_formulas": [{"formula": "K2MgSi4O10", "space_group": "P-1", "share_of_atoms": 0.405, "formation_energy_eV_per_atom": -2.914, "structure_is_by_analogy": true}, {"formula": "Mg3Si2O5(OH)4", "space_group": "P6_3cm", "share_of_atoms": 0.191, "formation_energy_eV_per_atom": -2.427, "structure_is_from": "the Materials Project"}, {"formula": "CaMgSi2O6", "space_group": "C2/c", "share_of_atoms": 0.185, "formation_energy_eV_per_atom": -3.194, "structure_is_from": "the Materials Project"}, {"formula": "Mg2SiO4", "space_group": "Pnma", "share_of_atoms": 0.111, "formation_energy_eV_per_atom": -3.079, "structure_is_from": "the Materials Project"}, {"formula": "Ca2Mg5Si8O22(OH)2", "space_group": "C2/m", "share_of_atoms": 0.108, "formation_energy_eV_per_atom": -2.995, "structure_is_from": "the Materials Project"}], "energy_above_that_mixture_meV_per_atom": -11}, "notes_on_the_results": {"notes": ["DFT reaches this structure both by itself and after a learned potential has taken the relaxation's first steps. No distortion of lower symmetry was looked for, except any that an order of spins or orbitals brings, so the crystal may be unstable against one.", "The crystal's relaxation began in space group P1 with 42 atoms in the primitive cell, and ended within 0.03 Å of the higher symmetry of space group C2.", "Through its 8 O, Ca shares edges with 3 Mg and 4 Si, and corners with 4 Si. Through its 6 O, each Mg shares edges with 0 to 2 Ca and 3 to 6 Mg, and corners with 4 to 6 Si. Through its 4 O, each Si shares an edge with 0 to 1 Ca, and corners with 0 to 1 Ca, 3 Mg and 2 to 3 Si (Si–O–Si 133 to 139°). That count leaves out K.", "The formation energy is relative to bcc K, fcc Ca, hcp Mg, H₂ molecules, diamond Si and O₂ molecules.", "No other structure of this formula was found to lie lower.", "No moments survive from a start with parallel spins.", "The band gap is direct, at Γ."]}, "run_times": {"relaxation_and_ground_state": ["The learned potential PET-MAD, first guess at the structure, which DFT may not use (42 atoms): 22 s on 4 vCPUs (AMD EPYC).", "r²SCAN single point, 2 runs (42 atoms, 24 k-points, spin-polarised): 25 to 32 s each on 16 vCPUs (Intel Xeon).", "r²SCAN relaxation, 3 runs (42 atoms): from 20 s (16 k-points, 6 steps) to 1.7 min (108 k-points, 2 steps) on 16 vCPUs (Intel Xeon), summing to 2.9 min.", "r²SCAN single point with band energies, 2 runs (42 atoms, 24 k-points): 30 s (bands at 22 k-points) and 71 s (bands at 68 k-points) on 16 vCPUs (Intel Xeon).", "Together these used 90 vCPU-minutes."]}}